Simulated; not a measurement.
{"formula": "Rh2Zn5Ga", "space_group": "Pbam", "property": "plasma frequency and Fermi velocity", "method": {"name": "r²SCAN", "program": "The DFT code and BoltzTraP2 26.3.1", "known_error": "In our tests on 28 metals, its plasma frequencies missed the measured ones by 13% in the median and were mostly too high, most of all in the magnets Fe and FeSn, at 1.7 and 2.6 times the measured."}, "notes": ["BoltzTraP2 interpolated the bands from 1105 irreducible k-points. The sums over the Fermi surface are at 300 K, without spin–orbit coupling. The plasma frequency is Drude's, unscreened. All electrons are taken to have one mean free path λ, which isn't calculated. Correlations that make electrons heavier are left out."], "structure": {"cell": {"a": 5.329, "b": 10.631, "c": 3.85}, "sites": [["Rh", "4g", 0.2103, 0.3907, 0], ["Zn", "2b", 0, 0, 0.5], ["Zn", "4g", 0.2119, 0.138, 0], ["Zn", "4h", 0.0386, 0.7533, 0.5], ["Ga", "2d", 0, 0.5, 0.5]], "relaxed_in": "r²SCAN", "starting_structure": "a calculated one from the Alexandria database"}, "values": {"plasma_frequency_eV": 5.29, "rms_fermi_velocity_1e5_m_per_s": 6.38, "resistivity_times_mean_free_path_1e-16_ohm_m2": 11.9, "lowest_plasma_frequency_eV": 4.92, "highest_plasma_frequency_eV": 5.82, "resistivity_times_mean_free_path_along_best_axis_1e-16_ohm_m2": 10.5, "resistivity_times_mean_free_path_along_worst_axis_1e-16_ohm_m2": 12.8}, "ground_state": {"method": "r²SCAN", "program": "dft", "energy_above_hull_meV_per_atom": 43, "magnetic_order": "none"}, "notes_on_the_results": {"notes": ["The plasma frequency is 5.82 eV along c, 5.07 along a and 4.92 along b, with a root mean square of 5.29. On their own k-mesh, these sums have 0.36 states per eV and atom at the Fermi level.", "The resistivity times λ is 10.5 × 10⁻¹⁶ Ω m² along c, 12.6 along a and 12.8 along b, with a harmonic mean of 11.9."]}, "run_times": {"this_property": ["r²SCAN single point with band energies, 7 runs (16 atoms, 216 k-points): from 13 s (bands at 70 k-points) to 77 s (bands at 320 k-points) on 16 vCPUs (Intel Xeon), summing to 5.0 min.", "BoltzTraP2, band interpolation and Boltzmann transport, 4 runs (16 atoms, 8 bands): from 7 s (70 irreducible k-points) to 11 s (1,105 irreducible k-points) on 4 vCPUs (Intel Xeon), summing to 34 s.", "Together these used 82 vCPU-minutes."]}}